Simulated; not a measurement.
{"formula": "HoAl3(BO3)4", "space_group": "R32", "property": "point defect", "of": {"defect": "Ho vacancy"}, "method": {"name": "HSE06 supercell at one k-point, with the atoms held where r²SCAN left them after a search in PBEsol, and corrected for its size", "program": "VASP 6.6.1, with our DFT code for the band gap and the permittivities, and pydefect 0.10.1 for the correction", "known_error": "This sort of defect wasn't checked systematically, but donors' levels deeper than 0.1 eV were 0.3 eV from measured ones on average, and anion vacancies' 0.5 eV; it binds localised holes less deeply than our study in r²SCAN, by up to 2 eV in the widest gaps."}, "notes": ["Charges from +1 to −3 were calculated, in a supercell of 120 atoms whose images lie 11.0 Å apart. There, at one mean-value k-point, away from Γ, VASP relaxed 25 defect structures with PBEsol, and then, with r²SCAN, the best at each charge that the defect held. A relaxation stops, often at its first step in the second functional, once it is predicted to gain under 4 meV more in the first or 8 meV in the second, and that gain is counted. One that runs out of steps may have up to 50 meV left. The size correction (after Kumagai and Oba) uses a static permittivity of 9.7 to 11.0 by axis.", "Each charge's spin was chosen at a k-point that splits degenerate levels, and in PBEsol unless another came close there, so a higher one may be the true one. Only the nearest neighbours are listed, so longer bonds may be left out.", "The remaining notes are on the crystal's structure and ground state.", "Ho is calculated as trivalent, with its 4f electrons held in the core, so their moment and levels are left out. Its PAW file is pslibrary's, regenerated with an added f projector that was set by agreement with VASP.", "The gap in r²SCAN is usually too narrow, but the 4f levels that are left out, above all Pr's and Tb's, can really lie inside a wide gap, and make the real one narrower still."], "caution": "Some of these results are doubtful; see the notes after them.", "structure": {"cell": {"a": 9.276, "c": 7.208}, "sites": [["Ho", "3a", 0, 0, 0], ["Al", "9d", 0.5556, 0, 0], ["B", "3b", 0, 0, 0.5], ["B", "9e", 0.4433, 0, 0.5], ["O", "9e", 0.5916, 0, 0.5], ["O", "9e", 0.8512, 0, 0.5], ["O", "18f", 0.033, 0.2164, 0.1872]], "relaxed_in": "r²SCAN", "starting_structure": "a measured one from the Crystallography Open Database"}, "values": {"host_band_gap_eV": 7.53, "stable_charges": null, "transition_levels": [{"charges": "+1/0", "above_valence_band_eV": null, "below_conduction_band_eV": null}, {"charges": "0/-2", "above_valence_band_eV": null, "below_conduction_band_eV": null}, {"charges": "-2/-3", "above_valence_band_eV": 1.87, "below_conduction_band_eV": 5.66}]}, "ground_state": {"method": "r²SCAN", "program": "our DFT code", "energy_above_hull_meV_per_atom": 0, "magnetic_order_without_4f_moments": "none"}, "notes_on_the_results": {"notes": ["VASP then ran HSE06 on five of the defect's structures and on the perfect cell, with the atoms held. Those are the states that were stable in r²SCAN or might become so, and the hybrid hasn't tested any other charge. The valence-band top is the perfect cell's highest level, moved by r²SCAN's step from its k-point to the true top, and the gap of 7.5 eV is HSE06's by our DFT code. The 4f electrons of Ho are held in the core, so any band edge, level or trapping that they would bring is left out.", "As the Fermi level rises through the gap, the defect's charge seems to go from +1 to 0, then −2, then −3. (+1/0) isn't settled, and came out 1.46 eV above the valence-band top and 6.07 eV below the conduction-band bottom. (0/−2) isn't settled: at a charge of −1, a further hole may well be held like the one before it, but this method can't show by how much. Whatever that state's energy, the charges 0 and −2 cross 1.80 eV above the valence-band top and 5.73 eV below the conduction-band bottom. The charge of 0 may not be stable at all, since the state at a charge of −1 may lie lower. (−2/−3) lies 1.87 eV above the valence-band top and 5.66 eV below the conduction-band bottom.", "Counting from the valence-band top, the study from r²SCAN's energies, in the same gap, has (+1/−2) unsettled at 1.41 eV; (−2/−3) at 2.78 eV. That study's energy at a charge of −2 isn't plain r²SCAN's, whose self-interaction tends to spread a carrier. The trapped hole's energy is taken from its orbital, as calculated in the same structure without that carrier. Not all of that study's levels are settled.", "At a charge of −3, its 6 nearest O (at first 2.31 Å away) move about 0.15 Å outwards. At a charge of −2, with one unpaired electron and 70% of the atoms' spin on one O, its 6 nearest O (at first 2.31 Å away) move about 0.15 Å outwards. At a charge of 0, with one unpaired electron and 77% of the atoms' spin on two O, one O atom nearby moves 2.0 Å, and then has 1 O at 1.40 Å and 1 B at 1.66 Å. At a charge of +1, with two unpaired electrons and 93% of the atoms' spin on three O, one O atom nearby moves 2.2 Å, into the empty site, and then has 1 O at 1.29 Å.", "At a charge of +1, HSE06 leaves a force of 1.2 eV/Å, net of any in the perfect cell, on an atom, so that state might gain up to some tenths of an eV by relaxing. With self-interaction taken out, the study in r²SCAN traps a hole 2.78 eV from the valence-band top, at a charge of −2. Methods can differ by half an eV or more on such a carrier, even on one structure.", "At a charge of +1 at least one starting structure didn't settle, or rearranged the whole cell, and is left out. At a charge of −1 or above, the vacancy's holes can bond the anions around it in many ways. So further starting structures brought those anions together, or moved one towards the empty site. The most promising new structures, if any, were also relaxed in r²SCAN, and count where it finds them clearly lower. A still lower one isn't ruled out.", "HSE06 often makes so wide a gap too narrow, by a few tenths of an eV or, in the widest, by over 2 eV, so levels may lie further from one edge or both than is given, and one just inside the true gap may be missed."]}, "run_times": {"this_property": ["Our DFT code, r²SCAN single point (20 atoms, 4×4×4 k-mesh): 17 s on 4 vCPUs (Intel Xeon).", "Our DFT code, HSE06 single point with band energies (20 atoms, 28 k-points, bands at 4 k-points): 47 s on 16 vCPUs (Intel Xeon).", "Our DFT code, r²SCAN single point with band energies (20 atoms, 100 k-points, bands at 4 k-points): 16 s on 4 vCPUs (Intel Xeon).", "Our DFT code, r²SCAN DFPT Γ-point phonons, permittivity and Born charges with their ground state (20 atoms, 4×4×4 k-mesh): 4.5 min on 16 vCPUs (AMD EPYC).", "pydefect, finite-size charge corrections, 38 runs: 2 to 8 s each on 4 vCPUs, summing to 1.8 min.", "Its runs, timed or not, include those on the perfect crystal, and the semilocal search for the defect's structures."]}}